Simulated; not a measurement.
{"formula": "RhPt3", "space_group": "Pm-3m", "property": "orbital make-up of the electronic states", "method": {"name": "r²SCAN, with Löwdin's projections of the states", "program": "our DFT code", "known_error": "In our tests on 61 crystals, our DFT code and VASP agreed within 0.05 eV on a centre and 1 point on a share nine times in ten, but another choice of orbitals often changes a share by 10 to 60% of itself, and typically moves a centre by 0.1 eV, or by 0.3 for an early metal's d and 0.7 for a metal's p."}, "notes": ["Our DFT code projects the states on free atoms' orbitals, made orthogonal by Löwdin's method, and our own script averages over energy, so counts and shares are approximate.", "A shell's centre is the mean energy of the middle 80% of its filled states, over all its element's atoms, and its marks are the means around their 10% and 90% points. Its count includes its share of the bonds, so a formally empty shell has one too.", "Energies are from the Fermi level, and states are counted down to −12 eV. A shell may have gaps between its marks, so its centre is a mean and needn't be a level. Weight in a distant band can pull a mark far out, and the centre too.", "Densities of states are of both spins, and are converged to about 5%, except beside narrow peaks and in dips. Those at the Fermi level are averaged over about 0.1 eV, so beside a steep edge they take in its tail.", "The rest of the states lies in shells that aren't named, such as most elements' outer s, or in no orbital, as between the atoms. Most metals' empty p shells aren't projected on, so their neighbours' counts and shares take in part of that weight.", "These states are calculated without spin–orbit coupling, which would split Pt 5d.", "The remaining notes are on the crystal's structure and ground state.", "The magnetic orders were compared without spin–orbit coupling, which is strong on Rh, and can change which is lowest."], "caution": "The crystal's structure or ground state is in some doubt; see the notes after the results.", "structure": {"cell": {"a": 3.913}, "sites": [["Rh", "1a", 0, 0, 0], ["Pt", "3c", 0, 0.5, 0.5]], "relaxed_in": "r²SCAN", "starting_structure": "a calculated one from the Materials Project"}, "values": {"filled_shells": {"Rh 4d": {"electrons_per_atom": 8.2, "centre_eV": -2.6, "lower_mark_eV": -5.7, "upper_mark_eV": -0.4}, "Pt 5d": {"electrons_per_atom": 8.9, "centre_eV": -3.61, "lower_mark_eV": -6.2, "upper_mark_eV": -0.8}}, "states_at_the_fermi_level_per_eV_per_atom": 1.39, "mean_states_per_eV_per_atom_in_ranges_from_the_fermi_level": {"−1.5 to 0 eV": 1.29, "−0.3 to 0 eV": 1.62, "0 to 0.3 eV": 1.27, "0 to 1.5 eV": 0.7}, "shares_at_the_fermi_level_percent": {"Pt 5d": 63, "Rh 4d": 33, "the rest": 4}, "states_at_the_fermi_level_per_eV_per_atom_of_its_element": {"Rh 4d": 1.84, "Pt 5d": 1.17}}, "ground_state": {"method": "r²SCAN", "program": "our DFT code", "energy_above_hull_meV_per_atom": 10, "magnetic_order": "ferromagnetic"}, "notes_on_the_results": {"notes": ["Within 1.5 eV of the Fermi level the density of states, per eV and atom and averaged over about 0.1 eV, is highest (1.64) at −0.20 eV. Within 1.5 eV of the Fermi level it is lowest (0.27) at +1.40 eV.", "The remaining notes are on the crystal's structure and ground state.", "The crystal lies 10 meV per atom above another structure of this formula, one from the Materials Project in space group I4/mmm.", "DFT often gives a metal weak moments that the real one lacks, so this one's may not be real.", "Spin–orbit coupling takes the ground state's largest spin moment from 0.74 to 0.34 μB."]}, "run_times": {"this_property": ["Our DFT code, r²SCAN single point with density of states, 3 runs (4 atoms, 17×17×17 k-mesh for the density of states, spin-polarised): from 20 s (9×9×9 k-mesh) to 48 s (14×14×14 k-mesh) on 4 vCPUs (AMD EPYC), summing to 94 s."]}}